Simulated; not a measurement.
{"formula": "Ba2In17", "space_group": "R-3m", "property": "optical response and colour of a metal", "method": {"name": "r²SCAN", "program": "dft", "known_error": "In our tests on 21 metals, its reflectance near 633 nm missed the measured one by 4 percentage points in the median, but by 19 to 28 in copper, TiN and AuAl₂, and in an earlier test by 38 in VN."}, "notes": ["The spectrum is that of independent particles, without local fields or spin–orbit coupling. The free electrons' damping isn't calculated, but taken as 0.1 eV. The transitions between bands are smeared by 0.1 eV, and their lifetimes, which would smooth peaks and dips, are left out.", "A reflectance is a flat surface's at normal incidence, and the colour is that of its mirror reflection in daylight. They and ε are means over polarisations. The film is free-standing and has that mean ε, and the sunlight is AM1.5G. The sphere is far smaller than the wavelength, and a value for a range is a mean over photon energy.", "The lowest plasmon is taken as the first energy at which ε₁ rises through zero with an ε₂ under 2, or under 5 if that zero is sharp. The strongest peak of energy loss can lie far higher. Over 8 eV ε₁ often grazes zero, so the plasmon can be many eV wide, and another zero could have counted. Its energy hasn't been tested against measurement."], "values": {"unscreened_plasma_energy_of_free_electrons_eV": 4.62, "least_unscreened_plasma_energy_over_polarisations_eV": 4.41, "polarisation_of_plasmon_and_onset": "along c", "lowest_plasmon_eV": 10.53, "interband_onset_eV": null, "reflectance_percent": {"450 nm": 83, "550 nm": 81, "633 nm": 81, "650 nm": 81}, "permittivity_at_633_nm": {"ε1": -30, "ε2": 24}, "interband_ε2": {"0.5 eV": 206, "0.75 eV": 123, "1 eV": 77, "1.25 eV": 51, "1.5 eV": 40, "2 eV": 22, "3 eV": 7.1, "5 eV": 1.5}, "plasmonic_quality_−ε1/ε2_at_633_nm": 1.3, "colour_CIELAB": {"L*": 92, "a*": 0, "b*": -1, "C*": 1}, "sunlight_absorbed_by_an_opaque_piece_percent": 17, "daylight_through_a_10_nm_film_percent": 14, "width_of_hyperbolic_range_eV": 0.0, "absorption_of_a_small_sphere_in_water_um2_per_um3": {"400 to 700 nm": 6.7, "700 to 1350 nm": 1.8}, "mean_interband_ε2_from_800_to_2500_nm": 90}, "structure": {"cell": {"a": 10.784, "c": 16.189}, "sites": [["Ba", "6c", 0, 0, 0.3361], ["In", "6c", 0, 0, 0.0989], ["In", "9d", 0.5, 0, 0.5], ["In", "18f", 0.292, 0, 0], ["In", "18h", 0.1617, 0.8383, 0.4784]], "relaxed_in": "r²SCAN", "starting_structure": "a calculated one from the Alexandria database"}, "ground_state": {"method": "r²SCAN", "program": "dft", "energy_above_hull_meV_per_atom": 70, "magnetic_order": "none"}, "notes_on_the_results": {"notes": ["The free electrons' plasma energy is 4.62 eV (4.4 across c and 5.0 along c). The plasmon is given for light polarised along c, where the crystal conducts best. With the transitions between bands, the lowest plasmon lies at 10.53 eV, where that polarisation's ε₁ rises through zero and ε₂, with the free electrons' part, is 0.12.", "For light polarised along c, the ε₂ of the transitions between bands is already over 1 at 0.3 eV, the lowest energy that is looked at, so no onset is given. A clear window, in which it stays under 1 just above the plasmon, is looked for only where the plasmon lies under 5 eV.", "At 633 nm, depending on the polarisation, it reflects 80% across c and 84% along c, a contrast of 3 points by the unrounded values.", "The absorption of a small sphere of it in water has no strong, clear peak between 0.5 and 5 eV, but rises to 148 μm² per μm³ by 5 eV. The sphere's plasmon needs ε₁ near −3.5 and a small ε₂."]}, "run_times": {"this_property": ["r²SCAN single point with independent-particle optics (19 atoms, 112 k-points, 280 bands, k·p interpolation between the k-points): 3.6 min on 4 vCPUs (Intel Xeon)."]}}